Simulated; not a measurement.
{"formula": "Li2AcAlO4", "space_group": "I-42m", "property": "electric field gradients and quadrupole couplings", "method": {"name": "r²SCAN", "program": "dft", "known_error": "In our tests on 74 crystals, 83 quadrupole couplings of various elements lay typically 10% from the measured ones, and within 25% four times in five, though small ones can be far off."}, "notes": ["The gradients are for atoms at rest. Vzz is the tensor's principal value of largest size. A coupling is the size of eQVzz/h, for the isotope's tabulated quadrupole moment Q (Stone, IAEA, INDC(NDS)-0833, 2021).", "We haven't compared a gradient at Ac with measurement, so the known error doesn't cover it.", "The values leave out spin–orbit coupling.", "The remaining notes are on the crystal's structure and ground state.", "The gap in r²SCAN is typically 20 to 30% too narrow, by our tests.", "With spin–orbit coupling a gap in r²SCAN is usually too narrow, so it needn't be nearer the real one than the gap without."], "caution": "Some of these results are doubtful; see the notes after them.", "structure": {"cell": {"a": 5.287, "c": 6.823}, "sites": [["Li", "4d", 0, 0.5, 0.25], ["Al", "2a", 0, 0, 0], ["Ac", "2b", 0, 0, 0.5], ["O", "8i", 0.1932, 0.1932, 0.1514]], "relaxed_in": "r²SCAN", "starting_structure": "a calculated one from the Alexandria database"}, "values": {"sites": {"Li": {"Vzz_1e21_V_per_m2": 0.35, "asymmetry": 0.0, "isotope": "7Li", "quadrupole_coupling_size_MHz": 0.342, "highest_NQR_line_MHz": 0.171}, "Al": {"Vzz_1e21_V_per_m2": -0.141, "asymmetry": 0.0, "Vzz_axis": "along c", "isotope": "27Al", "quadrupole_coupling_size_MHz": 0.5, "highest_NQR_line_MHz": 0.15}, "Ac": {"Vzz_1e21_V_per_m2": -9.37, "asymmetry": 0.0}, "O": {"Vzz_1e21_V_per_m2": -0.93, "asymmetry": 0.82, "isotope": "17O", "quadrupole_coupling_size_MHz": 0.576, "highest_NQR_line_MHz": 0.157}}}, "ground_state": {"method": "r²SCAN", "program": "dft", "energy_above_hull_meV_per_atom": 26, "magnetic_order": "none"}, "notes_on_the_results": {"notes": ["By Löwdin's projections, Al's p orbital along the axis of Vzz holds 0.44 electrons, and the two across it 0.43 each on average. These counts move charge from anions to cations, so they compare only between sites with like neighbours, and to about 0.03 electron. In our tests an imbalance of under 0.2 electron followed the gradient poorly.", "Where the asymmetry is near 1, Vzz's sign and axis say little."]}, "run_times": {"this_property": ["r²SCAN single point with electric field gradients (8 atoms, 384 k-points): 10 s on 4 vCPUs (Intel Xeon).", "r²SCAN single point (8 atoms, 384 k-points): 11 s on 4 vCPUs (Intel Xeon).", "Together these used 84 vCPU-seconds."]}}